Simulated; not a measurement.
{"material": "amorphous Fe₆₆Zr₁₇Ga₁₀Mo₇", "nominal_atomic_percent": {"Fe": 66.0, "Ga": 10.0, "Mo": 7.0, "Zr": 17.0}, "how_its_cells_were_made": "The learned potential PET-OMat-S 1.0 cooled 4 melts of about 100 atoms (starting temperature 1500 to 1700 K) at 12 to 14 K/ps, with its pressure corrected to DFT's, to 45% of their starting temperature, and then to 300 K in a few ps. VASP, in r²SCAN at one k-point, with collinear spin from a ferromagnetic start, then relaxed each glass's atoms and volume at 0 K. So fast a quench leaves more disorder than a real glass has, and the composition may really crystallise or unmix.", "cell": "Number 3 of 4. One cell's values scatter about the glass's.", "atoms_in_the_cell": {"Fe": 66, "Ga": 10, "Mo": 7, "Zr": 17}, "structure": {"method": "A learned potential's quench, relaxed in r²SCAN by VASP.", "cubic_cell_side_angstrom": 11.249, "positions_angstrom": {"Fe": [[8.24, 2.7, 4.22], [1.71, 4.16, 7.56], [5.13, 0.08, 10.03], [3.52, 4.29, 3.85], [3.29, 2.66, 0.77], [5.18, 6.32, 4.52], [6.97, 1.76, 10.11], [1.35, 5.28, 4.89], [8.61, 9.05, 7.13], [0.08, 4.21, 9.78], [9.29, 6.81, 4.25], [3.58, 0.33, 0.7], [6.02, 4.13, 10.96], [2.99, 0.17, 4.74], [4.64, 10.96, 2.81], [3.01, 7.4, 11.01], [7.87, 3.24, 6.54], [1.29, 10.34, 8.54], [4.35, 7.62, 6.79], [7.24, 6.64, 2.8], [5.51, 8.26, 2.75], [6.24, 9.78, 6.7], [10.04, 4.53, 5.29], [2.04, 6.61, 7.02], [1.67, 0.64, 6.7], [0.64, 7.71, 3.6], [7.02, 6.21, 9.68], [8.79, 1.4, 8.3], [8.79, 4.73, 2.93], [5.33, 0.56, 5.36], [10.12, 10.25, 9.12], [10.01, 2.27, 10.45], [10.65, 1.38, 1.62], [10.58, 2.97, 3.43], [7.42, 5.15, 4.88], [0.98, 2.54, 0.15], [2.99, 9.85, 10.31], [6.47, 1.31, 3.24], [10.63, 10.83, 6.89], [10.75, 9.5, 2.5], [9.83, 3.67, 7.88], [11.18, 6.85, 5.7], [6.65, 10.22, 3.89], [1.52, 6.16, 9.44], [6.57, 7.58, 7.66], [2.76, 1.02, 9.62], [11.17, 5.54, 3.06], [9.65, 6.91, 1.75], [0.65, 7.64, 1.18], [6.49, 3.64, 8.5], [4.41, 9.07, 0.82], [4.61, 2.55, 9.93], [5.4, 6.51, 0.49], [1.83, 1.15, 2.4], [8.36, 8.39, 9.39], [6.0, 5.31, 6.83], [2.84, 7.22, 4.74], [7.87, 5.36, 0.72], [8.36, 8.81, 2.88], [3.57, 4.92, 0.2], [5.53, 1.88, 0.96], [11.17, 5.54, 7.64], [2.41, 3.58, 9.77], [7.43, 10.52, 8.82], [1.23, 5.34, 0.49], [2.69, 8.2, 8.56]], "Ga": [[10.16, 2.07, 6.04], [10.31, 4.22, 0.94], [8.86, 0.28, 10.79], [7.48, 7.83, 0.53], [7.11, 7.94, 5.1], [8.8, 0.1, 2.83], [5.74, 3.23, 5.14], [10.08, 9.09, 5.06], [6.26, 1.15, 7.73], [0.75, 8.52, 10.18]], "Mo": [[1.61, 3.77, 2.43], [4.01, 2.09, 3.31], [4.48, 9.22, 4.83], [8.48, 4.05, 9.9], [10.97, 8.18, 7.8], [9.63, 9.26, 0.42], [3.7, 5.03, 6.07]], "Zr": [[5.38, 8.55, 9.69], [3.11, 6.47, 2.35], [5.82, 4.34, 2.46], [6.69, 10.56, 1.02], [4.25, 5.59, 8.93], [3.82, 2.46, 7.28], [2.38, 9.53, 2.5], [10.0, 6.53, 10.25], [1.57, 2.71, 5.14], [8.12, 2.48, 1.3], [3.89, 10.54, 7.58], [0.73, 11.07, 0.05], [8.14, 0.19, 5.71], [1.62, 9.21, 5.89], [0.4, 1.74, 8.57], [8.62, 6.08, 7.24], [0.11, 0.25, 4.19]]}}, "density": {"method": "The volume that VASP's r²SCAN gave after the learned potential's quench.", "known_error": "Against 31 measured amorphous metals it was 3% high on average, and its root-mean-square error in a change was 9%.", "g_per_cm3": 7.71}}